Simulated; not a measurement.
{"molecule": "FeOCl2", "what": "How dichlorooxoiron ionises, takes up an electron and breaks into ions, in the gas", "formula": "Cl2FeO", "about": "Each species is calculated as one molecule in vacuum, in its lowest form found. Molecules are chosen to fill series, and some have never been made.", "series": ["The ions of MOCl2, in the gas", "The ions of Fe(O)X2, in the gas", "The ions of FeOClₙ, in the gas", "Ions by the loss of O from MOCl2, in the gas", "Ions by the loss of O from Fe(O)X2, in the gas", "Ions by the loss of O from FeOClₙ, in the gas", "Ions by the loss of Cl from MOCl2, in the gas", "Ions by the loss of X from Fe(O)X2, in the gas"], "method": {"program": "PySCF 2.15.1, with density fitting. Our own code converges most of its orbitals, by direct minimisation, moves the atoms, and does some of its sums in a faster order.", "structures": "Relaxed in ωB97X-D3(BJ) and def2-TZVP (def2-SVP on C and H past 12 atoms), with core potentials beyond Kr, and with diffuse s and p functions for an anion. Differences of its forces gave the harmonic vibrations. Hirshfeld's charges and spins rest on spherical, spin-restricted Hartree–Fock atoms in their ground configurations, with fractional fillings.", "search": "A neutral's shapes, conformers and spins were searched with the learned potential OrbMol-v2, and then with DFT. Each ion was relaxed in its likely spins, first in def2-SVP, from the neutral's structure, from forms that the potential proposed and, with up to 8 atoms, from stretched and bent ones. It's the lowest form that any start reached, even if its bonds changed. Other isomers weren't searched for, and may lie lower. For FeOCl2⁺, a low form with other bonds that the search had passed over was then tried in ωB97M-V. Whatever its spin, such a further form is given only if, with the shared terms, it's over 0.05 eV below the first in ωB97M-V, and below it in another functional too.", "energies": "Differences of single points on those structures, with all electrons and scalar relativity (X2C), in x2c-TZVPPall with diffuse s, p and d functions (on H, x2c-TZVPall with a diffuse s). Each electronic state is the lowest found in ωB97X-D3(BJ), and the other methods start from it. Open shells are unrestricted, and so is a singlet where that was found to lower it. The main method is ωB97M-V, whose VV10 term is added after convergence, and B2GP-PLYP is a double hybrid. Each species has the spin that is lowest in ωB97M-V, unless all three other functionals put another lower. PBE0, and r²SCAN more so, tend to spread a hole or an extra electron too widely, which makes such ions too stable. An anion counts only if it holds its electron, in ωB97M-V and at its own structure, since the energy of one that doesn't depends on the basis.", "CCSD(T)": "On BHandHLYP's determinant of the same state, in x2c-QZVPPall with diffuse s to f functions (on H, x2c-TZVPPall with diffuse s and p). The empty orbitals are cut to the natural ones with fillings over about 10⁻⁴, and MP2 adds the rest. The valence is correlated, with the outer core of groups 1 to 12 and the filled d shell of groups 13 and 14. It isn't extrapolated to a complete basis.", "shared_terms": "Every method's value includes the same spin–orbit shift, from two-component X2C with Boettger's screening, in a split-valence basis, with 30% exact and 70% non-collinear Slater exchange, whose spin part is scaled where a transition metal's spin would otherwise change. In tests that scaling itself lowered a state by up to 0.14 eV (2% of an ionisation energy), and which states had it isn't recorded. The shift can also miss much of a degenerate level's lowering, which matters most in small radicals of heavy metals. Adiabatic values and thresholds are for 0 K, with the same unscaled zero-point energies. Vertical ones have none. An affinity is positive where the anion lies below the neutral.", "neutrals_whose_search_was_refined_in_PBE0-D3(BJ)_in_dft": ["FeCl2"]}, "checks_against_measurements": ["On 24 measured vertical ionisation energies of transition metals' compounds (d⁰ and d¹⁰ halides and oxides, metallocenes and two carbonyls), ωB97M-V is off by a mean of 0.22 eV (2.3%), which passes the limit of 5% that was set beforehand, as do its trends. It had no case like this one, so this counts as unchecked.", "On 23 measured adiabatic ionisation energies of transition metals' compounds (small oxides, carbonyls, Cp compounds and three monofluorides), ωB97M-V is off by a mean of 0.22 eV (2.9%), which passes the limit of 5% that was set beforehand, as do its trends. It had no case like this one, so this counts as unchecked.", "On 36 measured adiabatic electron affinities of transition metals' compounds (mostly oxides and carbonyls, with only two halides), ωB97M-V is off by a mean of 0.20 eV (9.8%), which passes the limit of 12% that was set beforehand, as do its trends. It had no case like this one, so this counts as unchecked.", "On 14 measured vertical detachment energies (two thirds of them of metal halides' closed-shell anions), ωB97M-V is off by a mean of 0.13 eV (2.7%), but that is too few to judge. It gave no value for 1 more. Its mean signed error is -2.0%, and its largest is 0.22 eV. Its differences between related molecules are 17% off, and 5 of the 5 that are clearly not zero have the right sign. The other methods' mean errors are PBE0-D3(BJ) 11.1% on 14, r²SCAN-D4 15.0% on 14, B2GP-PLYP-D3(BJ) 5.4% on 14, CCSD(T) 1.2% on 14.", "On 16 measured thresholds of dissociative ionisation (of halomethanes, three hydrides and three carbonyls), ωB97M-V is off by a mean of 0.25 eV (2.1%), which passes the limit of 3% that was set beforehand, as do its trends. It had no case like this one, so this counts as unchecked.", "Vertical affinities and the other thresholds have no check of their own."], "check_of_the_search": "120 of these molecules, of up to 25 atoms, were drawn at random and calculated again from other starts, with twice the search. Of 63 main-group ones, 59 kept their ionisation energies and adiabatic affinity within 0.05 eV (about 0.5% of an ionisation energy), and in 1 a value changed by over 0.2 eV or only one search found the ion. Of 57 with a transition metal, 54 kept their ionisation energies and adiabatic affinity within 0.05 eV (about 0.5% of an ionisation energy), and in none a value changed by over 0.2 eV or only one search found the ion.", "check_in_a_second_code": "Psi4 1.11 repeated ωB97M-V's single points for 56 small molecules drawn at random, from its own first guess and with no search for the electronic state. Of 99 adiabatic ionisation energies and affinities, 88 agree within 0.02 eV (about 0.2% of an ionisation energy, or 1% of an affinity), and 9 differ by over 0.1 eV. In 8 of those Psi4's total energies are the higher, as they would be if it stopped in a higher state. The median difference is 0.3 meV. ", "doubts": ["Some of these results are doubtful; see the notes after them."], "ionisation": {"vertical_ionisation_energy": {"eV": {"ωB97M-V": 11.0, "PBE0-D3(BJ)": 10.77, "r²SCAN-D4": 10.35, "B2GP-PLYP-D3(BJ)": 10.84, "CCSD(T)": 10.86}, "agreement": "They agree on its sign, and span 0.65 eV (6% of ωB97M-V's).", "of_which_eV": {"spin–orbit": 0.0}}, "adiabatic_ionisation_energy": {"the_ion_is": "rearranged", "eV": {"ωB97M-V": 9.94, "PBE0-D3(BJ)": 10.0, "r²SCAN-D4": 10.49, "B2GP-PLYP-D3(BJ)": 9.53, "CCSD(T)": 10.34}, "agreement": "They agree on its sign, and span 0.96 eV (10% of ωB97M-V's).", "of_which_eV": {"zero-point": 0.0, "spin–orbit": 0.0}}, "the_ion's_relaxation_from_the_neutral's_structure_in_ωB97M-V_eV": -1.06, "the_orbital_that_is_emptied_in_ωB97M-V": {"percent_on": {"O 2p": 77, "Fe 3d": 11, "Cl 3p": 11}, "rms_radius_Å": 1.3, "without_that_electron_it_is_a": "quartet"}, "notes": ["FeOCl2⁺ has 1 new O–Cl contact at a bonding distance (1.67 Å).", "A spectrum is unlikely to show the adiabatic value, since that form is so unlike the neutral, and a barrier may lie between them.", "In the search's def2-SVP, the lowest form with the neutral's bonds is a quartet 1.1 eV higher, which may not be a minimum."]}, "attachment": {"vertical_electron_affinity": {"eV": {"ωB97M-V": 3.73, "PBE0-D3(BJ)": 3.43, "r²SCAN-D4": 3.23, "B2GP-PLYP-D3(BJ)": 3.72, "CCSD(T)": 3.47}, "agreement": "They agree on its sign, and span 0.50 eV (13% of ωB97M-V's).", "of_which_eV": {"spin–orbit": 0.0}}, "adiabatic_electron_affinity": {"eV": {"ωB97M-V": 4.27, "PBE0-D3(BJ)": 4.01, "r²SCAN-D4": 3.54, "B2GP-PLYP-D3(BJ)": 4.69, "CCSD(T)": 4.11}, "agreement": "They agree on its sign, and span 1.15 eV (27% of ωB97M-V's).", "of_which_eV": {"zero-point": 0.02, "spin–orbit": 0.0}}, "anion's_vertical_detachment_energy": {"eV": {"ωB97M-V": 4.55, "PBE0-D3(BJ)": 4.36, "r²SCAN-D4": 4.1, "B2GP-PLYP-D3(BJ)": 4.66, "CCSD(T)": 4.62}, "agreement": "They agree on its sign, and span 0.56 eV (12% of ωB97M-V's).", "of_which_eV": {"spin–orbit": 0.0}}, "the_ion's_relaxation_from_the_neutral's_structure_in_ωB97M-V_eV": -0.52, "the_extra_electron's_orbital_in_the_relaxed_anion_in_ωB97M-V": {"percent_on": {"O 2p": 88, "Fe 3d": 6, "Cl 3p": 5}, "rms_radius_Å": 1.2, "without_that_electron_it_is_a": "quintet"}}, "breaking": {"a_threshold_is": "The least energy that an electron has to bring, for two parts at rest in their lowest forms. An ion can appear later than that, since no barrier or rate of breaking is calculated, and attachment happens only at the molecule's resonances, which aren't calculated either. A negative threshold means that the step gives out energy. To break a bond into neutrals or an ion pair, an electron usually has to excite the molecule first, which can take several eV more than the energy given. Only the breaks that are listed were calculated, and another, such as one within a ligand or the loss of H2 or HX, may need less.", "breaks": [{"parts": [{"species": "FeCl2", "name": "iron dichloride", "spins": {"FeCl2": "quintet", "FeCl2⁺": "sextet", "FeCl2⁻": "quartet"}, "in_ωB97M-V_eV": {"adiabatic ionisation energy": 10.37, "adiabatic electron affinity": 2.13}}, {"species": "O", "name": "oxygen atom", "spins": {"O": "triplet", "O⁺": "quartet", "O⁻": "doublet"}, "in_ωB97M-V_eV": {"adiabatic ionisation energy": 13.79, "adiabatic electron affinity": 1.47}}], "thresholds": [{"bond dissociation energy at 0 K": "FeOCl2 → FeCl2 + O", "eV": {"ωB97M-V": 1.81, "PBE0-D3(BJ)": 2.12, "r²SCAN-D4": 3.25, "B2GP-PLYP-D3(BJ)": 1.3, "CCSD(T)": 2.42}, "agreement": "They agree on its sign, and span 1.95 eV (108% of ωB97M-V's).", "of_which_eV": {"zero-point": -0.08, "spin–orbit": 0.0}}, {"dissociative ionisation": "e⁻ + FeOCl2 → FeCl2⁺ + O + 2 e⁻", "eV": {"ωB97M-V": 12.18, "PBE0-D3(BJ)": 12.18, "r²SCAN-D4": 12.85, "B2GP-PLYP-D3(BJ)": 11.58, "CCSD(T)": 12.52}, "agreement": "They agree on its sign, and span 1.27 eV (10% of ωB97M-V's).", "of_which_eV": {"zero-point": -0.07, "spin–orbit": 0.0}, "dissociation_energy_of_FeOCl2⁺_into_these_in_ωB97M-V_eV": 2.24}, {"dissociative ionisation": "e⁻ + FeOCl2 → FeCl2 + O⁺ + 2 e⁻", "eV": {"ωB97M-V": 15.6, "PBE0-D3(BJ)": 15.94, "r²SCAN-D4": 16.94, "B2GP-PLYP-D3(BJ)": 14.95, "CCSD(T)": 15.92}, "agreement": "They agree on its sign, and span 1.99 eV (13% of ωB97M-V's).", "of_which_eV": {"zero-point": -0.08, "spin–orbit": 0.0}, "dissociation_energy_of_FeOCl2⁺_into_these_in_ωB97M-V_eV": 5.66}, {"dissociative attachment": "e⁻ + FeOCl2 → FeCl2⁻ + O", "eV": {"ωB97M-V": -0.32, "PBE0-D3(BJ)": 0.21, "r²SCAN-D4": 1.17, "B2GP-PLYP-D3(BJ)": -0.62, "CCSD(T)": 0.46}, "agreement": "They disagree on its sign, and span 1.79 eV (559% of ωB97M-V's).", "of_which_eV": {"zero-point": -0.09, "spin–orbit": 0.0}, "dissociation_energy_of_FeOCl2⁻_into_these_in_ωB97M-V_eV": 3.95}, {"dissociative attachment": "e⁻ + FeOCl2 → FeCl2 + O⁻", "eV": {"ωB97M-V": 0.34, "PBE0-D3(BJ)": 0.75, "r²SCAN-D4": 1.76, "B2GP-PLYP-D3(BJ)": -0.08, "CCSD(T)": 1.03}, "agreement": "They disagree on its sign, and span 1.84 eV (541% of ωB97M-V's).", "of_which_eV": {"zero-point": -0.08, "spin–orbit": 0.0}, "dissociation_energy_of_FeOCl2⁻_into_these_in_ωB97M-V_eV": 4.61}, {"ion pair": "e⁻ + FeOCl2 → FeCl2⁺ + O⁻ + e⁻", "eV": {"ωB97M-V": 10.71, "PBE0-D3(BJ)": 10.81, "r²SCAN-D4": 11.36, "B2GP-PLYP-D3(BJ)": 10.2, "CCSD(T)": 11.13}, "agreement": "They agree on its sign, and span 1.16 eV (11% of ωB97M-V's).", "of_which_eV": {"zero-point": -0.07, "spin–orbit": 0.0}}]}, {"parts": [{"species": "FeOCl", "name": "chlorooxoiron", "spins": {"FeOCl": "sextet", "FeOCl⁺": "quintet", "FeOCl⁻": "quintet"}, "in_ωB97M-V_eV": {"adiabatic ionisation energy": 10.5, "adiabatic electron affinity": 2.75}}, {"species": "Cl", "name": "chlorine atom", "spins": {"Cl": "doublet", "Cl⁺": "triplet", "Cl⁻": "singlet"}, "in_ωB97M-V_eV": {"adiabatic ionisation energy": 12.99, "adiabatic electron affinity": 3.59}}], "thresholds": [{"bond dissociation energy at 0 K": "FeOCl2 → FeOCl + Cl", "eV": {"ωB97M-V": 2.19, "PBE0-D3(BJ)": 2.32, "r²SCAN-D4": 2.9, "B2GP-PLYP-D3(BJ)": 1.29, "CCSD(T)": 2.3}, "agreement": "They agree on its sign, and span 1.61 eV (74% of ωB97M-V's).", "of_which_eV": {"zero-point": -0.05, "spin–orbit": -0.04}}, {"dissociative ionisation": "e⁻ + FeOCl2 → FeOCl⁺ + Cl + 2 e⁻", "eV": {"ωB97M-V": 12.69, "PBE0-D3(BJ)": 12.69, "r²SCAN-D4": 12.82, "B2GP-PLYP-D3(BJ)": 12.56, "CCSD(T)": 12.68}, "agreement": "They agree on its sign, and span 0.26 eV (2% of ωB97M-V's).", "of_which_eV": {"zero-point": -0.03, "spin–orbit": -0.04}, "dissociation_energy_of_FeOCl2⁺_into_these_in_ωB97M-V_eV": 2.75}, {"dissociative ionisation": "e⁻ + FeOCl2 → FeOCl + Cl⁺ + 2 e⁻", "eV": {"ωB97M-V": 15.18, "PBE0-D3(BJ)": 15.29, "r²SCAN-D4": 15.93, "B2GP-PLYP-D3(BJ)": 14.17, "CCSD(T)": 15.2}, "agreement": "They agree on its sign, and span 1.76 eV (12% of ωB97M-V's).", "of_which_eV": {"zero-point": -0.05, "spin–orbit": -0.01}, "dissociation_energy_of_FeOCl2⁺_into_these_in_ωB97M-V_eV": 5.24}, {"dissociative attachment": "e⁻ + FeOCl2 → FeOCl⁻ + Cl", "eV": {"ωB97M-V": -0.56, "PBE0-D3(BJ)": -0.21, "r²SCAN-D4": 0.45, "B2GP-PLYP-D3(BJ)": -1.15, "CCSD(T)": -0.13}, "agreement": "They disagree on its sign, and span 1.60 eV (286% of ωB97M-V's).", "of_which_eV": {"zero-point": -0.05, "spin–orbit": -0.04}, "dissociation_energy_of_FeOCl2⁻_into_these_in_ωB97M-V_eV": 3.71}, {"dissociative attachment": "e⁻ + FeOCl2 → FeOCl + Cl⁻", "eV": {"ωB97M-V": -1.4, "PBE0-D3(BJ)": -1.2, "r²SCAN-D4": -0.67, "B2GP-PLYP-D3(BJ)": -2.22, "CCSD(T)": -1.22}, "agreement": "They agree on its sign, and span 1.55 eV (111% of ωB97M-V's).", "of_which_eV": {"zero-point": -0.05, "spin–orbit": 0.0}, "dissociation_energy_of_FeOCl2⁻_into_these_in_ωB97M-V_eV": 2.87}, {"ion pair": "e⁻ + FeOCl2 → FeOCl⁺ + Cl⁻ + e⁻", "eV": {"ωB97M-V": 9.1, "PBE0-D3(BJ)": 9.17, "r²SCAN-D4": 9.25, "B2GP-PLYP-D3(BJ)": 9.05, "CCSD(T)": 9.15}, "agreement": "They agree on its sign, and span 0.20 eV (2% of ωB97M-V's).", "of_which_eV": {"zero-point": -0.03, "spin–orbit": 0.0}}]}], "notes": ["In ωB97M-V the lowest dissociative ionisation here is e⁻ + FeOCl2 → FeCl2⁺ + O + 2 e⁻, at 12.18 eV. Another is lower in r²SCAN-D4.", "In ωB97M-V the lowest dissociative attachment here is e⁻ + FeOCl2 → FeOCl + Cl⁻, at -1.40 eV. It's the lowest in the other methods too."]}, "structures": [{"species": "FeOCl2", "spin": "quintet", "⟨S²⟩_in_ωB97M-V": 6.09, "spins_relaxed": ["singlet", "triplet", "quintet"], "electronic_energies_of_other_low_spins_over_this_one_eV": {"triplet": {"ωB97M-V": 0.19, "PBE0-D3(BJ)": 0.27, "r²SCAN-D4": 0.11, "B2GP-PLYP-D3(BJ)": 0.15}}, "starts_relaxed": {"by the learned potential": 42, "by DFT": 15}, "in_ωB97X-D3(BJ)": {"parts": [{"part": "Fe", "count": 1, "Hirshfeld_charge_e": 0.54, "Hirshfeld_spin": 3.19}, {"part": "O", "count": 1, "distances_Å": {"Fe–O": 1.575}, "Hirshfeld_charge_e": -0.21, "Hirshfeld_spin": 0.5}, {"part": "Cl", "count": 2, "distances_Å": {"Fe–Cl": 2.111}, "Hirshfeld_charge_e": -0.16, "Hirshfeld_spin": 0.15}], "angles_degrees": {"Cl–Fe–Cl": [141], "Cl–Fe–O": [109]}, "zero_point_energy_eV": 0.141, "harmonic_wavenumbers_cm⁻¹": "104 124 142 387 516 994", "atoms_Å": "Fe 0.000 0.000 0.000; O -0.228 -1.534 0.274; Cl -0.784 1.119 1.609; Cl 0.985 0.239 -1.852"}}, {"species": "FeOCl2⁺", "spin": "sextet", "⟨S²⟩_in_ωB97M-V": 8.77, "spins_relaxed": ["doublet", "quartet", "sextet"], "starts_relaxed": {"by the learned potential": 44, "by DFT": 18}, "in_ωB97X-D3(BJ)": {"parts": [{"part": "Fe", "count": 1, "Hirshfeld_charge_e": 0.82, "Hirshfeld_spin": 4.04}, {"part": "O", "count": 1, "distances_Å": {"Fe–O": 1.81}, "Hirshfeld_charge_e": -0.14, "Hirshfeld_spin": 0.37}, {"part": "Cl", "count": 1, "distances_Å": {"Fe–Cl": 2.373}, "Hirshfeld_charge_e": 0.3, "Hirshfeld_spin": 0.21}, {"part": "Cl", "count": 1, "distances_Å": {"Fe–Cl": 2.054}, "Hirshfeld_charge_e": 0.02, "Hirshfeld_spin": 0.38}], "angles_degrees": {"Cl–Fe–Cl": [146], "Cl–Fe–O": [44, 146]}, "zero_point_energy_eV": 0.138, "harmonic_wavenumbers_cm⁻¹": "27 83 203 490 656 771", "atoms_Å": "Fe 0.000 0.000 0.000; O -1.091 -1.067 0.972; Cl -0.253 -0.518 2.302; Cl 1.297 0.097 -1.589"}}, {"species": "FeOCl2⁻", "spin": "sextet", "⟨S²⟩_in_ωB97M-V": 8.77, "spins_relaxed": ["doublet", "quartet", "sextet"], "electronic_energies_of_other_low_spins_over_this_one_eV": {"quartet": {"ωB97M-V": 0.25, "PBE0-D3(BJ)": 0.39, "r²SCAN-D4": 0.5, "B2GP-PLYP-D3(BJ)": 0.41, "note": "This is a mixture of spins (⟨S²⟩ is 4.48 in ωB97M-V), so the pure quartet's gap may differ much."}}, "starts_relaxed": {"by the learned potential": 44, "by DFT": 17}, "in_ωB97X-D3(BJ)": {"parts": [{"part": "Fe", "count": 1, "Hirshfeld_charge_e": 0.35, "Hirshfeld_spin": 3.94}, {"part": "O", "count": 1, "distances_Å": {"Fe–O": 1.672}, "Hirshfeld_charge_e": -0.51, "Hirshfeld_spin": 0.78}, {"part": "Cl", "count": 2, "distances_Å": {"Fe–Cl": 2.267}, "Hirshfeld_charge_e": -0.42, "Hirshfeld_spin": 0.14}], "angles_degrees": {"Cl–Fe–Cl": [114], "Cl–Fe–O": [123]}, "zero_point_energy_eV": 0.12, "harmonic_wavenumbers_cm⁻¹": "104 138 159 317 350 867", "atoms_Å": "Fe 0.000 0.000 0.000; O -0.133 -1.653 0.211; Cl -0.746 1.500 1.528; Cl 0.938 0.928 -1.844"}}], "notes_on_the_results": {"doubts": ["ωB97M-V is 0.78 eV from CCSD(T) for e⁻ + FeOCl2 → FeCl2⁻ + O (and over 0.35 eV for the adiabatic ionisation energy and 4 more thresholds), so the main value is unsure.", "CCSD(T) is unsure, since its triples move it by 1.02 eV for e⁻ + FeOCl2 → FeCl2 + O⁺ + 2 e⁻ (and over 0.6 eV for 4 more thresholds).", "The double hybrid lies 1.00 eV outside the other functionals' range for e⁻ + FeOCl2 → FeOCl + Cl⁺ + 2 e⁻ (and over 0.6 eV for 3 more thresholds). Either side may be wrong, as where one determinant describes a species badly.", "In the reference determinant of B2GP-PLYP-D3(BJ), FeOCl2 is a mixture of spins (⟨S²⟩ is 6.64, against 6.00 for a pure quintet), which makes B2GP-PLYP-D3(BJ) less sure.", "In the reference determinant of B2GP-PLYP-D3(BJ), FeCl2⁻ is a mixture of spins (⟨S²⟩ is 4.17, against 3.75 for a pure quartet), which makes B2GP-PLYP-D3(BJ) less sure.", "The quartet of FeOCl lies too close to its sextet to be sure of its spin.", "In the reference determinant of CCSD(T), FeOCl⁺ is a mixture of spins (⟨S²⟩ is 6.56, against 6.00 for a pure quintet), which makes CCSD(T) and B2GP-PLYP-D3(BJ) less sure.", "In ωB97M-V, FeOCl2⁺ at the neutral's structure is a mixture of spins (⟨S²⟩ is 4.40, against 3.75 for a pure quartet), and no energy is corrected for that.", "In the reference determinant of CCSD(T), FeOCl2⁻ at the neutral's structure is a mixture of spins (⟨S²⟩ is 4.09, against 3.75 for a pure quartet), which makes CCSD(T) and B2GP-PLYP-D3(BJ) less sure.", "In ωB97M-V, FeOCl2 at the anion's structure is a mixture of spins (⟨S²⟩ is 6.67, against 6.00 for a pure quintet), and no energy is corrected for that.", "In r²SCAN-D4 the adiabatic ionisation energy is above the vertical one, by up to 0.14 eV in electronic energy, which a method's own lowest structures and states couldn't give. These are single points on ωB97X-D3(BJ)'s, so at least one of the two values is poor there."]}, "run_times": ["search over shapes, conformers and spins, with the learned potential OrbMol-v2, 2 runs (3 to 4 atoms): 13 to 22 s each on 4 vCPUs (AMD EPYC, Intel Xeon).", "ωB97X-D3(BJ) relaxations of a neutral species, with its vibrations, and its single points in four functionals and with spin–orbit coupling, and its ions at that structure, its Hartree–Fock orbitals and its dipole in small fields, in PySCF, 5 runs (1 to 4 atoms): 20 to 1,411 s each on 4 vCPUs (AMD EPYC).", "CCSD(T) in a quadruple-zeta basis, in PySCF, 6 runs (4 atoms): 593 to 813 s each on 16 vCPUs (AMD EPYC).", "search over the ions' shapes, conformers and spins, with the learned potential OrbMol-v2, 3 runs (3 to 4 atoms): 18 to 30 s each on 4 vCPUs (AMD EPYC).", "ωB97X-D3(BJ) relaxations of a cation, with its vibrations, and its single points in four functionals and with spin–orbit coupling, in PySCF, 6 runs (1 to 4 atoms): 7 to 981 s each on 4 vCPUs (AMD EPYC, Intel Xeon).", "ωB97X-D3(BJ) relaxations of an anion, with its vibrations, and its single points in four functionals and with spin–orbit coupling, in PySCF, 5 runs (1 to 4 atoms): 10 to 1,090 s each on 4 vCPUs (AMD EPYC, Intel Xeon).", "CCSD(T) in a quadruple-zeta basis, in PySCF, 12 runs (3 atoms): 174 to 426 s each on 8 vCPUs (AMD EPYC).", "CCSD(T) in a quadruple-zeta basis, in PySCF, 6 runs (1 atoms): 5 to 10 s each on 4 vCPUs (AMD EPYC)."]}